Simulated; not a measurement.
{"material": "Pm-3m ZrRh₃(100) on I4/m Hf₅Te₄(110)", "family": "joints between two conductors", "design": {"substrate": "Hf5Te4", "film": "ZrRh3", "fit": 1}, "method": "One abrupt interface between two stoichiometric slabs in vacuum, at 0 K, with the film strained to the substrate. Indices are on the axes of each space group's standard setting. Each crystal was relaxed beforehand in r²SCAN+rVV10 in VASP. The learned potential PET-MAD ranked its faces and endings, and with D3 chose the arrangement, and but for magnetic metals and some other magnets set the film's thinning and inner displacements and each slab's far face, which DFT holds as they are. r²SCAN+rVV10 in our DFT code (PAW, 480 eV, dipole correction) relaxed up to 6 Å on each side of the interface, and the same atoms of each slab alone, for up to three pairs of endings. The values are those of the pair with the highest work of separation less the cost of its two cuts, which is the potential's less what the bare slabs gain in DFT.", "check_against_measurements": {"summary": "The works were compared with published values for 30 pairs. The 6 pairs of solid elements, whose values rest on estimated surface energies, were 0.27 J/m² off (root mean square), but the 24 of a metal on a carbide, nitride or boride, mostly measured as liquid drops and then raised by 28% (the median by which the solid metals' calculated surface energies exceed their liquids' measured surface tensions), were 1.3 J/m² too high on average, and their differences hardly beat predicting none (1.15 against 1.26 J/m²). The work functions of 41 faces, nearly all of elements, were 0.31 eV off, and 0.11 eV too low on average. Works between other compounds, and the distance, are unchecked. About a fifth of the library was added after this comparison: most of its magnets, ordered alloys and semimetals, every crystal of over 24 atoms, and those with Pr, Nd or a noble gas.", "properties": {"work of separation": {"bar": "missed, with an error in a change of 1.18 J/m², against a bar of 0.45 and 1.44 for predicting no change", "least_change_taken_as_resolved": "1.45 J/m²"}, "contact potential": {"bar": "missed, with an error in a change of 0.41 eV, against a bar of 0.30 and 0.82 for predicting no change", "least_change_taken_as_resolved": "0.45 eV"}}}, "warnings": ["Nothing tests how far the two crystals would react in time, or whether this interface could be grown. Other faces, endings or oxygen contents can give very different values."], "substrate": {"formula": "Hf5Te4", "space_group": "I4/m", "lattice_lengths_A": [10.664, 10.664, 3.773], "face": "(110)", "cells_in_the_ending": 1, "outer_planes_before_relaxing": "HfTe, Te at 0.8 Å, Hf at 2.1 Å, Hf at 2.5 Å", "on_the_relaxed_bare_face": "each element's outermost atom lies at a depth of 0.0 Å for Te and 0.4 Å for Hf", "bare_work_function_eV": 3.51}, "film": {"formula": "ZrRh3", "space_group": "Pm-3m", "lattice_lengths_A": [3.922, 3.922, 3.922], "face": "(100)", "cells_in_the_ending": 1, "outer_planes_before_relaxing": "Rh₂, ZrRh at 2.0 Å", "on_the_relaxed_bare_face": "each element's outermost atom lies at a depth of 0.0 Å for Rh and 2.0 Å for Zr", "note": "The lattice lengths are the unstrained crystal's, and the bare levels the strained film's.", "bare_work_function_eV": 4.84}, "fit": "4 cells of ZrRh₃(100) on 2 of Hf₅Te₄(110), with [010] along [001], in 56.9 Å² and 84 atoms; the film is strained by −3.8% and −3.9% in the plane and +4.0% along its normal", "values": {"work_of_separation_J_per_m2": 2.75, "shortest_distance_across_A": 2.44, "contact_potential_eV": 1.33}, "standard_errors": {}, "definitions": {"work_of_separation_J_per_m2": "The energy to part the interface into two relaxed slabs, with the film still strained.", "shortest_distance_across_A": "The shortest distance between an atom of the substrate and one of the film.", "contact_potential_eV": "The film's work function less the substrate's, on the bare faces that join."}, "search": ["the learned potential PET-MAD, with D3's dispersion, relaxed 32 placings of 2 pairs of endings, and has a work of separation of 2.98 J/m² for this one", "Hf₅Te₄ ends, before relaxing and in one cell of its face, in HfTe, Te at 0.8 Å, Hf at 2.1 Å, Hf at 2.5 Å", "ZrRh₃ ends, before relaxing and in one cell of its face, in Rh₂, ZrRh at 2.0 Å"], "other_endings": ["in the same DFT with ZrRh₃ ending in ZrRh, Rh₂ at 2.0 Å, which ranks 0.56 J/m² behind: contact potential +1.15 eV and work of separation 2.18 J/m², with a bare work function of 4.66 eV for ZrRh₃ and Rh–Hf nearest across (its joined cell's furthest atom, of Hf, moved 0.20 Å)"], "bonding": "shortest distance across 2.44 Å (Rh–Hf, the film's atom first); contacts within 1.17 times their covalent radii and 0.7 Å of both atoms' shortest: Rh–Hf 12.3 per nm² at 2.44–2.99 Å, Rh–Te 12.3 per nm² at 2.54–2.85 Å", "structure": {"cell_A": [[3.773, 0.0, 0.0], [0.0, 15.081, 0.0], [0.0, 0.0, 38.4]], "symbols": "Te Hf Te Hf Hf Hf Te Hf Te Te Hf Te Hf Hf Hf Te Hf Te Te Hf Te Hf Hf Hf Te Hf Te Te Hf Te Hf Hf Hf Te Hf Te Zr Rh Rh Rh Zr Rh Rh Rh Zr Rh Rh Rh Zr Rh Rh Rh Zr Rh Rh Rh Zr Rh Rh Rh Zr Rh Rh Rh Zr Rh Rh Rh Zr Rh Rh Rh Zr Rh Rh Rh Zr Rh Rh Rh Zr Rh Rh Rh", "substrate_atoms": 36, "positions_from_the_learned_potential_A": [[1.89, 5.84, 6.81], [1.88, 0.43, 7.23], [3.77, 2.56, 7.53], [3.77, 5.09, 8.92], [3.77, 15.07, 9.43], [1.89, 2.43, 9.78], [1.89, 5.0, 11.14], [0.0, 7.1, 11.8], [3.77, 1.76, 11.91], [0.0, 5.78, 14.38], [0.0, 0.44, 14.49], [1.89, 2.57, 15.06], [1.89, 5.15, 16.58], [1.89, 0.0, 16.84], [0.0, 2.55, 17.24], [0.0, 5.03, 18.89], [1.89, 7.29, 19.49], [1.89, 1.78, 19.21], [3.77, 13.38, 6.81], [3.77, 7.97, 7.23], [1.89, 10.1, 7.53], [1.89, 12.63, 8.92], [1.88, 7.53, 9.43], [0.0, 9.97, 9.78], [0.0, 12.54, 11.14], [1.89, 14.64, 11.8], [1.89, 9.3, 11.91], [1.89, 13.32, 14.38], [1.89, 7.98, 14.49], [3.77, 10.08, 15.09], [0.0, 12.65, 16.47], [0.0, 7.56, 16.94], [1.89, 9.99, 17.28], [1.89, 12.51, 18.68], [0.0, 14.56, 19.31], [0.0, 9.56, 19.46], [1.89, 11.54, 31.56], [3.77, 9.65, 31.59], [1.89, 9.65, 29.59], [3.77, 11.53, 29.59], [1.89, 11.54, 27.54], [3.77, 9.65, 27.56], [1.89, 9.66, 25.49], [3.77, 11.52, 25.49], [1.88, 11.55, 23.39], [3.77, 9.65, 23.41], [1.89, 9.6, 21.39], [0.0, 11.57, 21.41], [1.89, 7.76, 31.56], [3.77, 5.88, 31.59], [1.89, 5.88, 29.59], [3.77, 7.76, 29.59], [1.89, 7.77, 27.54], [3.77, 5.88, 27.56], [1.89, 5.91, 25.54], [3.77, 7.78, 25.5], [1.88, 7.76, 23.47], [3.77, 5.88, 23.47], [1.89, 5.74, 21.5], [3.77, 7.64, 21.4], [1.89, 3.99, 31.56], [3.77, 2.11, 31.59], [1.89, 2.11, 29.59], [3.77, 3.99, 29.59], [1.89, 3.99, 27.54], [3.77, 2.11, 27.56], [1.89, 2.11, 25.56], [3.77, 4.01, 25.58], [1.88, 4.01, 23.61], [3.77, 2.15, 23.6], [1.89, 2.12, 21.7], [0.0, 3.94, 21.48], [1.89, 0.22, 31.56], [3.77, 13.42, 31.59], [1.89, 13.42, 29.59], [3.77, 0.22, 29.59], [1.89, 0.22, 27.54], [3.77, 13.42, 27.56], [1.89, 13.38, 25.53], [3.77, 0.21, 25.55], [1.88, 0.18, 23.58], [3.77, 13.4, 23.43], [1.89, 13.48, 21.18], [3.77, 0.31, 21.65]], "relaxed_positions_A": [[1.89, 5.84, 6.81], [1.88, 0.43, 7.23], [3.77, 2.56, 7.53], [3.77, 5.09, 8.92], [3.77, 15.07, 9.43], [1.89, 2.43, 9.78], [1.89, 5.0, 11.14], [0.0, 7.1, 11.8], [3.77, 1.76, 11.91], [0.0, 5.78, 14.38], [0.0, 0.44, 14.49], [1.89, 2.58, 15.08], [1.89, 5.16, 16.56], [1.89, -0.01, 16.85], [0.0, 2.57, 17.24], [0.0, 5.04, 18.86], [1.89, 7.27, 19.56], [1.89, 1.74, 19.22], [3.77, 13.38, 6.81], [3.77, 7.97, 7.23], [1.89, 10.1, 7.53], [1.89, 12.63, 8.92], [1.88, 7.53, 9.43], [0.0, 9.97, 9.78], [0.0, 12.54, 11.14], [1.89, 14.64, 11.8], [1.89, 9.3, 11.91], [1.89, 13.32, 14.38], [1.89, 7.98, 14.49], [3.77, 10.07, 15.11], [-0.0, 12.62, 16.46], [0.0, 7.56, 16.96], [1.89, 9.96, 17.29], [1.89, 12.49, 18.65], [0.0, 14.49, 19.38], [-0.0, 9.55, 19.5], [1.89, 11.54, 31.62], [3.77, 9.65, 31.65], [1.89, 9.65, 29.65], [3.77, 11.54, 29.65], [1.89, 11.54, 27.6], [3.77, 9.65, 27.62], [1.89, 9.66, 25.55], [3.77, 11.53, 25.54], [1.89, 11.55, 23.48], [3.77, 9.65, 23.47], [1.89, 9.59, 21.44], [-0.0, 11.57, 21.52], [1.89, 7.77, 31.62], [3.77, 5.88, 31.65], [1.89, 5.88, 29.65], [3.77, 7.77, 29.65], [1.89, 7.77, 27.6], [3.77, 5.88, 27.62], [1.89, 5.9, 25.59], [3.77, 7.79, 25.55], [1.89, 7.78, 23.55], [3.77, 5.89, 23.53], [1.89, 5.76, 21.56], [3.77, 7.64, 21.47], [1.89, 4.0, 31.62], [3.77, 2.11, 31.65], [1.89, 2.11, 29.65], [3.77, 4.0, 29.65], [1.89, 4.0, 27.6], [3.77, 2.11, 27.62], [1.89, 2.12, 25.62], [3.77, 4.01, 25.63], [1.89, 4.01, 23.66], [3.77, 2.16, 23.65], [1.89, 2.13, 21.73], [-0.0, 3.94, 21.48], [1.89, 0.23, 31.62], [3.77, 13.42, 31.65], [1.89, 13.42, 29.65], [3.77, 0.23, 29.65], [1.89, 0.23, 27.6], [3.77, 13.42, 27.62], [1.89, 13.4, 25.57], [3.77, 0.21, 25.6], [1.89, 0.19, 23.62], [3.77, 13.42, 23.49], [1.89, 13.47, 21.19], [3.77, 0.31, 21.65]], "largest_force_eV_per_A": 0.023}, "run_times": ["structure search with the learned potential PET-MAD and D3 (84 atoms): 119 s on 16 vCPUs (AMD EPYC).", "r²SCAN+rVV10 relaxation of a slab in our DFT code, 5 runs (36 to 84 atoms): 62 to 351 s each on 16 vCPUs (AMD EPYC, Intel Xeon).", "r²SCAN+rVV10 single point of a slab in our DFT code, 5 runs (36 to 84 atoms): 34 to 238 s each on 16 vCPUs (AMD EPYC, Intel Xeon)."]}